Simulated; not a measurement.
{"formula": "Au5SiSb", "space_group": "P4/mmm", "property": "orbital make-up of the electronic states", "method": {"name": "r²SCAN, with Löwdin's projections of the states", "program": "our DFT code", "known_error": "In our tests on 61 crystals, our DFT code and VASP agreed within 0.05 eV on a centre and 1 point on a share nine times in ten, but another choice of orbitals often changes a share by 10 to 60% of itself, and typically moves a centre by 0.1 eV, or by 0.3 for an early metal's d and 0.7 for a metal's p."}, "notes": ["Our DFT code projects the states on free atoms' orbitals, made orthogonal by Löwdin's method, and our own script averages over energy, so counts and shares are approximate.", "A shell's centre is the mean energy of the middle 80% of its filled states, over all its element's atoms, and its marks are the means around their 10% and 90% points. Its count includes its share of the bonds, so a formally empty shell has one too.", "Energies are from the Fermi level, and states are counted down to −12 eV, or −17 for Si 3p, Sb 5s and Sb 5p. A shell may have gaps between its marks, so its centre is a mean and needn't be a level. Weight in a distant band can pull a mark far out, and the centre too.", "Densities of states are of both spins, and are converged to about 5%, except beside narrow peaks and in dips. Those at the Fermi level are averaged over about 0.1 eV, so beside a steep edge they take in its tail.", "The rest of the states lies in shells that aren't named, such as most elements' outer s, or in no orbital, as between the atoms. Most metals' empty p shells aren't projected on, so their neighbours' counts and shares take in part of that weight.", "These states are calculated without spin–orbit coupling, which would split Au 5d and Sb 5p."], "structure": {"cell": {"a": 4.328, "c": 7.029}, "sites": [["Au", "1a", 0, 0, 0], ["Au", "4i", 0, 0.5, 0.2985], ["Si", "1b", 0, 0, 0.5], ["Sb", "1c", 0.5, 0.5, 0]], "relaxed_in": "r²SCAN", "starting_structure": "a calculated one from the Alexandria database"}, "values": {"filled_shells": {"Au 5d": {"electrons_per_atom": 9.7, "centre_eV": -4.88, "lower_mark_eV": -6.7, "upper_mark_eV": -3.1}, "Si 3p": {"electrons_per_atom": 3.1, "centre_eV": -4.9, "lower_mark_eV": -7.7, "upper_mark_eV": -0.9}, "Sb 5s": {"electrons_per_atom": 1.9, "centre_eV": -9.27, "lower_mark_eV": -11.5, "upper_mark_eV": -2.1}, "Sb 5p": {"electrons_per_atom": 3.5, "centre_eV": -4.18, "lower_mark_eV": -7.3, "upper_mark_eV": -0.8}}, "states_at_the_fermi_level_per_eV_per_atom": 0.24, "mean_states_per_eV_per_atom_in_ranges_from_the_fermi_level": {"−1.5 to 0 eV": 0.35, "−0.3 to 0 eV": 0.25, "0 to 0.3 eV": 0.23, "0 to 1.5 eV": 0.31}, "shares_at_the_fermi_level_percent": {"Sb 5p": 23, "Au 5d": 22, "Si 3p": 18, "Sb 5s": 2, "the rest": 35}, "states_at_the_fermi_level_per_eV_per_atom_of_its_element": {"Au 5d": 0.073, "Si 3p": 0.3, "Sb 5s": 0.035, "Sb 5p": 0.38}}, "ground_state": {"method": "r²SCAN", "program": "our DFT code", "energy_above_hull_meV_per_atom": 83, "magnetic_order": "none"}, "notes_on_the_results": {"notes": ["Within 1.5 eV of the Fermi level the density of states, per eV and atom and averaged over about 0.1 eV, is highest (0.47) at the lower end of that range. Within 1.5 eV of the Fermi level it is lowest (0.20) at +0.35 eV."]}, "run_times": {"this_property": ["Our DFT code, r²SCAN single point with density of states (7 atoms, 320 k-points, 2,250-point k-mesh for the density of states): 32 s on 4 vCPUs (AMD EPYC)."]}}